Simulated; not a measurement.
{"formula": "C5H12CuIN2S", "space_group": "P-1", "property": "Seebeck coefficient against doping and temperature", "of": {"carriers": "holes"}, "method": {"name": "Boltzmann equation at a constant relaxation time, on HSE06's bands with spin–orbit coupling, as our own script fitted them to its levels and r²SCAN's", "program": "The DFT code and BoltzTraP2 26.3.1", "known_error": "In our only tests with gaps over 1 eV in r²SCAN, on three oxides and TiCoSb, whose gaps reach 2.2 eV, it fell short of all 14 measured coefficients, typically by a third. Our checks add no k-points between the lines that a note describes, so a value can occasionally be off by several times what they show, above all where many bands cross near an edge, as in a supercell."}, "notes": ["Each mass is that of one parabolic band with as many holes and the same conductivity or Seebeck coefficient.", "While one sign of carrier conducts, the coefficient depends on how the relaxation time changes with energy, and not on its length. The second set of values has scattering in proportion to the density of states, which in doped crystals missed measurements by more, nearly always falling short, and sometimes had the wrong sign.", "The highest power factor is sought among the dopings of 10¹⁷ to 10²¹ per cm³ that give the coefficient the carriers' own sign, and leave the Fermi level within 0.5 eV of the gap.", "Doping only moves the Fermi level in the static crystal's bands, which is crude at 10²¹ per cm³. Phonon drag and polarons are left out, and whether the crystal can be so doped or so heated isn't calculated.", "The remaining notes are on the crystal's structure and ground state.", "r²SCAN binds monovalent Cu in halides too weakly against divalent Cu and the metal, by 0.3 to 0.5 eV for each Cu atom in our tests against measurement. So it makes the real CuCl, CuBr and CuI unstable, and halides with less Cu too stable.", "r²SCAN+rVV10 puts Cu's and Ag's filled d levels too high, so such a compound's gap is typically 0.6 to 1.1 eV too narrow, and can close."], "caution": "Some of these results are doubtful; see the notes after them.", "structure": {"cell": {"a": 5.83, "b": 7.522, "c": 11.265, "alpha": 103.64, "beta": 94.93, "gamma": 89.76}, "sites": [["N", "2i", 0.0206, 0.3124, 0.1802], ["N", "2i", 0.1046, 0.202, 0.5711], ["H", "2i", 0.0109, 0.9691, 0.8256], ["H", "2i", 0.029, 0.4075, 0.8147], ["H", "2i", 0.059, 0.253, -0.0095], ["H", "2i", 0.0612, 0.379, 0.3735], ["H", "2i", 0.2311, 0.83, 0.7531], ["H", "2i", 0.2309, 0.8801, 0.9165], ["H", "2i", 0.2406, 0.5106, 0.7469], ["H", "2i", 0.2408, 0.5622, 0.9104], ["H", "2i", 0.272, 0.4065, 0.0848], ["H", "2i", 0.2805, 0.167, 0.0811], ["H", "2i", 0.2794, 0.47, 0.3017], ["H", "2i", 0.2734, 0.2305, 0.3], ["Cu", "2i", 0.4057, 0.1072, 0.5978], ["C", "2i", 0.0879, 0.7918, 0.467], ["C", "2i", 0.1242, 0.8548, 0.8297], ["C", "2i", 0.1342, 0.5299, 0.8236], ["C", "2i", 0.1697, 0.2824, 0.076], ["C", "2i", 0.1705, 0.3511, 0.298], ["S", "2i", 0.3565, 0.7817, 0.5235], ["I", "2i", 0.4166, 0.8146, 0.1743]], "relaxed_in": "r²SCAN+rVV10", "starting_structure": "a measured one from the Crystallography Open Database"}, "values": {"net_doping_per_cm3": [1e+18, 1e+19, 1e+20, 1e+21], "seebeck_coefficient_microvolt_per_K": {"300 K": [669, 471, 278, 117], "600 K": [752, 553, 356, 162], "900 K": [778, 580, 381, 180]}, "seebeck_coefficient_with_scattering_by_density_of_states_microvolt_per_K": {"300 K": [619, 421, 231, 108], "600 K": [741, 542, 348, 174], "900 K": [786, 587, 390, 196]}, "seebeck_coefficient_by_axis_microvolt_per_K": {"best conducting": {"300 K": [687, 489, 295, 126], "600 K": [764, 565, 367, 170], "900 K": [786, 587, 388, 185]}, "second": {"300 K": [609, 411, 213, 35], "600 K": [666, 468, 269, 68], "900 K": [692, 494, 295, 88]}, "third": {"300 K": [604, 406, 214, 56], "600 K": [676, 478, 280, null], "900 K": [null, null, null, null]}}, "conductivity_over_relaxation_time_1e18_per_ohm_m_s": {"300 K": [0.0069, 0.069, 0.67, 5.9], "600 K": [0.0062, 0.062, 0.61, 5.9], "900 K": [0.0059, 0.059, 0.58, 5.7]}, "conductivity_over_relaxation_time_by_axis_1e18_per_ohm_m_s": {"best conducting": {"300 K": [0.016, 0.16, 1.6, 16], "600 K": [0.016, 0.16, 1.6, 17], "900 K": [0.016, 0.16, 1.6, 16]}, "second": {"300 K": [0.0039, 0.039, 0.35, 1.5], "600 K": [0.0019, 0.019, 0.18, 1.1], "900 K": [0.0012, 0.012, 0.12, 0.8]}, "third": {"300 K": [0.00073, 0.0072, 0.063, 0.33], "600 K": [0.00037, 0.0037, 0.035, null], "900 K": [null, null, null, null]}}, "fermi_level_below_the_valence_band_top_eV": {"300 K": [-0.14, -0.08, -0.02, 0.07], "600 K": [-0.33, -0.21, -0.09, 0.05], "900 K": [-0.54, -0.36, -0.18, 0.03]}, "conductivity_mass_in_electron_masses": {"300 K": [4.1, 4.1, 4.2, 4.8], "600 K": [4.6, 4.6, 4.6, 4.7], "900 K": [4.8, 4.8, 4.8, 4.9]}, "seebeck_mass_in_electron_masses": {"300 K": [3.9, 3.9, 4.0, 4.4], "600 K": [3.7, 3.7, 3.7, 3.4], "900 K": [3.0, 3.0, 3.0, 2.7]}, "highest_power_factor_over_relaxation_time_1e10_W_per_m_K2_s": {"300 K": 8.1, "600 K": 16, "900 K": 18}, "doping_at_that_power_factor_per_cm3": {"300 K": 9e+20, "600 K": 9e+20, "900 K": 9e+20}, "seebeck_coefficient_at_that_power_factor_microvolt_per_K": {"300 K": 126, "600 K": 172, "900 K": 186}, "gap_of_these_bands_eV": 4.25}, "ground_state": {"method": "r²SCAN+rVV10", "program": "dft", "energy_above_hull_meV_per_atom": 159, "magnetic_order": "none"}, "notes_on_the_results": {"notes": ["The bands are r²SCAN's, corrected by a fit to HSE06's own levels at 37 k-points. Near the edges the fit misses a point that is left out of it by about 6 meV, on average.", "The bands have a gap of 4.25 eV, against a gap of 3.16 eV in r²SCAN with spin–orbit coupling.", "Within 0.3 eV of their top, the valence bands have maxima at the zone-boundary point k = (0.5, 0, 0) (one valley) and at the zone-boundary point k = (0.5, 0, 0) (one valley, 0.08 eV lower). Here k is in the reciprocal axes of the conventional cell. Valleys with a barrier of under 15 meV between them count as one. Where two bands cross, the interpolation can make the crossing look like a valley.", "The sums count the calculated bands' states within 1.2 eV of the band edges, with BoltzTraP2's limit on the Fermi function's argument (fd._FD_XMAX) set to 60. For the second set, our script finds the mean squared velocity at each energy in bins of 0.005 meV, on up to eight randomly shifted k-meshes.", "BoltzTraP2 interpolated the bands from 496 k-points that symmetry leaves distinct, and misses further points near the edges by about 1 meV. The crystal's lattice planes lie up to 10.9 Å apart, so each k-point near a band edge was put on a line of 12 across the zone, at right angles to those planes. As a check, the sums were repeated with lines of half as many, and with a Fourier series that is smoother from one line to the next, each time with other random shifts. That changes the given tables of Seebeck coefficients and conductivities by 1% or less, with a coefficient's size taken as at least 86 μV/K and at most 500. The values along an axis are null wherever it conducts under 2% as well as the best, since the fit's errors of a few meV can exceed the bands' own dispersion along it.", "The values without an axis are for grains of all orientations side by side. In so low a symmetry the axes are the conductivity's principal ones, which are found anew at each doping and temperature. It can conduct under 5% as well along the second and along the third as it does at best, so the coefficient there is of little use.", "The remaining notes are on the crystal's structure and ground state.", "Its volume ends 7% smaller than in the measured structure from which it began. The calculation leaves out thermal and zero-point expansion."]}, "run_times": {"this_property": ["r²SCAN single point, 2 runs (44 atoms): 4 s (24 k-points) and 10 s (90 k-points) on 16 vCPUs (AMD EPYC).", "r²SCAN single point with band energies, 2 runs (44 atoms, 24 k-points): 9 s (bands at 36 k-points) and 11 s (bands at 110 k-points) on 16 vCPUs.", "r²SCAN+SOC single point with band energies, 5 runs (44 atoms, 24 k-points): from 26 s (bands at 7 k-points) to 98 s (bands at 65 k-points) on 16 vCPUs, summing to 4.6 min.", "Gaussian-process model of a hybrid's correction to the bands, 3 runs: 1 to 2 s each on 4 vCPUs (AMD EPYC), summing to 4 s.", "HSE06+SOC single point with band energies, 4 runs (44 atoms, 12 k-points, light settings): from 62 s to 2.1 min (both of those: bands at 9 k-points) on 32 vCPUs, summing to 5.4 min.", "r²SCAN+SOC single point with band energies, 4 runs (44 atoms, 24 k-points): from 60 s (bands at 83 k-points) to 5.5 min (bands at 84 k-points) on 16 vCPUs (Intel Xeon), summing to 17 min.", "BoltzTraP2, band interpolation and Boltzmann transport, 3 runs (44 atoms, 12 bands): from 15 s (250 irreducible k-points) to 24 s (496 irreducible k-points) on 4 vCPUs (AMD EPYC), summing to 56 s.", "BoltzTraP2, band interpolation and search for valleys (44 atoms, 12 bands, 167 irreducible k-points): 3 s on 4 vCPUs (AMD EPYC).", "Together these used 8.8 vCPU-hours."]}}